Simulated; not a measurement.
{"formula": "SrAs", "space_group": "P-62m", "property": "refractive index and optical absorption", "method": {"name": "r²SCAN+rVV10 by independent particles, moved to HSE06's gap, without excitons, local fields, phonons or spin–orbit coupling", "program": "dft", "known_error": "In our tests on 54 crystals with direct gaps over 1.2 eV, it missed the refractive index measured below the gap by 3% on average, while Abbe numbers were about a quarter too high, and absorption near the edge was often only half the measured."}, "notes": ["Local fields, which are strong in a molecule or a molecular ion, would lower the index most along its bonds, and can halve the birefringence."], "caution": "Some of these results are doubtful; see the notes after them.", "structure": {"cell": {"a": 8.27, "c": 6.186}, "sites": [["Sr", "3f", 0.3117, 0, 0], ["Sr", "3g", 0.6461, 0, 0.5], ["As", "2e", 0, 0, 0.2979], ["As", "4h", "1/3", "2/3", 0.2076]], "relaxed_in": "r²SCAN+rVV10", "starting_structure": "a calculated one from the Materials Project"}, "values": {"refractive_index_at_long_wavelengths": 2.73, "electronic_permittivity": 7.45, "refractive_index_at_589_nm": 3.28, "refractive_index_at_589_nm_by_polarisation": {"across c": 2.79, "along c": 4.1}, "birefringence_at_long_wavelengths": 0.681, "birefringence_at_589_nm": 1.303, "abbe_number": null, "onset_of_direct_absorption_at_1_per_μm_eV": 1.98, "onset_above_band_gap_eV": 1.32, "onset_of_direct_absorption_at_10_per_μm_eV": 2.43, "direct_absorption_at_589_nm_per_μm": 2.3, "efficiency_of_an_ideal_solar_cell_0.5_μm_thick_by_direct_absorption_percent": 6.1}, "ground_state": {"method": "r²SCAN+rVV10", "program": "dft", "energy_above_hull_meV_per_atom": 0, "magnetic_order": "none"}, "notes_on_the_results": {"notes": ["Every transition is moved up by 0.41 eV, which makes the least direct gap 1.52 eV, as in HSE06. The band gap in HSE06 is 0.66 eV, and without phonons nothing is absorbed between the two.", "The transition across r²SCAN+rVV10's least direct gap, at A, is weak: its Kane energy 2|p|²/m is 0.25 eV, as a mean over polarisations (0.37 across c and 0.00 along c). That is summed over the 2 transitions within about 0.03 eV of the lowest. The first transition at that point whose mean Kane energy is 1 eV or more lies 1.10 eV higher.", "Direct absorption that is under 1 per μm, but can still matter in a thick piece, begins at the least direct gap of 1.52 eV.", "Some polarisation reaches 1 per μm at 1.95 eV, and at 2.10 eV all of them do, a spread of 0.15 eV. By axis, it is first reached at 2.10 eV across c and 1.95 eV along c.", "Up to 9 eV, the mean ε₂, smoothed, has peaks of 10 at 3.4 eV and 9.4 at 5.5 eV.", "Light of 589 nm lies above the direct gap, so the index there is the real part of a complex one, which we haven't tested and which can change fast with the wavelength. The mean index rises by 0.4194 from 656 to 486 nm, for an Abbe number of 5.5, which doesn't count, since the crystal absorbs at or near those wavelengths.", "Sunlight (AM1.5G) offers 61.1 mA/cm² above the band gap of 0.66 eV, of which a film 500 nm thick on a mirror, with no reflection at its front, absorbs 18.6. With only the radiative loss of a perfect absorber with that gap, a film's efficiency would be 6.1%. That counts only direct absorption. With so indirect a gap a real film also absorbs with a phonon's help, as silicon does, and could be far more efficient.", "Spin–orbit coupling, which is left out, narrows the band gap by 0.08 eV, and may move the onsets by as much.", "The onsets share the error of HSE06's gap. In our tests on 27 semiconductors to which it gave under 1 eV, HSE06 missed the measured gap by 0.2 eV on average.", "The remaining notes are on the crystal's structure and ground state.", "In r²SCAN+rVV10, a gap as narrow as this crystal's is often half the real one, or less."]}, "run_times": {"this_property": ["HSE06 single point with band energies (12 atoms, 80 k-points, bands at 1 k-point): 49 s on 16 vCPUs (AMD EPYC).", "r²SCAN+rVV10 single point with independent-particle optics, 2 runs (12 atoms, 150 k-points): 42 s (1 k-point for the optics, 50 empty bands) and 12 min (95 empty bands) on 4 vCPUs (AMD EPYC).", "Together these used 63 vCPU-minutes."]}}